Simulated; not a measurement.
{"formula": "Zr3O3N2", "space_group": "Cm", "property": "band gap under pressure", "method": {"name": "r²SCAN, from cells of slightly less and more volume with the shape and atoms relaxed, at 0 K", "program": "dft", "known_error": "In our tests of r²SCAN on nine mostly stiff crystals without moments, the gap's dE/d ln V was on average 1.0 eV from the measured one and its dE/dP 7 meV per GPa, though a soft crystal's error per GPa can be many times that."}, "notes": ["The remaining notes are on the crystal's structure and ground state.", "The gap in r²SCAN is typically 20 to 30% too narrow, by our tests."], "caution": "Some of these results are doubtful; see the notes after them.", "structure": {"cell": {"a": 10.598, "b": 4.053, "c": 10.655, "beta": 90.39}, "sites": [["Zr", "2a", 0, 0, 0], ["Zr", "2a", 0.0025, 0, 0.3707], ["Zr", "2a", 0.0472, 0, 0.6823], ["Zr", "2a", 0.665, 0, 0.1903], ["Zr", "2a", 0.7147, 0, 0.4939], ["Zr", "2a", 0.7172, 0, 0.8711], ["O", "2a", 0.5504, 0, 0.0058], ["O", "2a", 0.6103, 0, 0.6866], ["O", "2a", 0.8093, 0, 0.0461], ["O", "2a", 0.8124, 0, 0.3188], ["O", "2a", 0.8975, 0, 0.8156], ["O", "2a", 0.9018, 0, 0.5502], ["N", "2a", 0.0934, 0, 0.1784], ["N", "2a", 0.153, 0, 0.8607], ["N", "2a", 0.1578, 0, 0.5159], ["N", "2a", 0.5596, 0, 0.3595]], "relaxed_in": "r²SCAN", "starting_structure": "a calculated one from the Materials Project"}, "values": {"gap_slope_with_pressure_meV_per_GPa": 4.4, "gap_slope_with_log_volume_eV": -0.83, "least_direct_gap_slope_with_log_volume_eV": null, "hydrostatic_bulk_modulus_GPa": 188}, "ground_state": {"method": "r²SCAN", "program": "dft", "energy_above_hull_meV_per_atom": 3, "band_gap_eV": 3.08, "magnetic_order": "none"}, "notes_on_the_results": {"notes": ["With 2% less and more volume (steps of 0.02 in ln V), and the shape and atoms relaxed, the pressure changes by +3.92 and −3.60 GPa, which is a bulk modulus of 188 GPa. Each 1% of volume changes a by 0.32%, b by 0.31% and c by 0.37%, and the angles too.", "The r²SCAN gap changes by +17 meV when squeezed and by −17 meV when stretched, so dE/d ln V is −0.83 eV and dE/dP is 4.4 meV per GPa.", "The least direct gap changes by +15 meV when squeezed and by −27 meV when stretched. Those make no single slope. The squeezed side alone gives a dE/d ln V of −0.76 eV and the stretched side −1.34, and neither counts as a result.", "A slope of under 1 eV in the volume is within the method's error, so even its sign is unsure."]}, "run_times": {"this_property": ["r²SCAN relaxation in a fixed cell, 7 runs (16 atoms, 160 k-points): from 25 s (3 steps) to 76 s (8 steps) on 16 vCPUs, summing to 6.2 min.", "r²SCAN single point with band energies, 3 runs (16 atoms, 48 k-points, bands at 39 k-points): 24 to 26 s each on 4 vCPUs (AMD EPYC), summing to 75 s.", "Together these used 1.7 vCPU-hours."]}}